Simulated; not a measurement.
{"formula": "Nb4AlC3", "space_group": "P6_3/mmc", "property": "dilute substitutional solute", "of": {"solute": "S"}, "method": {"name": "r²SCAN supercell, relaxed in a fixed cell and corrected for its strain", "program": "dft", "known_error": "In pure non-magnetic metals, plain r²SCAN missed 22 measured heats of solution by 0.13 eV on average and up to 0.5, 32 changes of volume by 0.6 Å³ and up to 3.8, with transition metals' the worst, and 18 bindings with a vacancy by 0.07 eV and up to 0.2, and all three heats at saturation were 0.3 to 0.7 eV too high; no compound was checked."}, "notes": ["One atom of S took the place of one of C or Al or Nb in a supercell of 112 atoms that repeats every 8.3 Å, and the atoms were relaxed in the fixed cell. Each of five unlike sites was calculated.", "An element's sites are numbered in the order in which the structure lists them."], "caution": "Some of these results are doubtful; see the notes after them.", "structure": {"cell": {"a": 3.142, "c": 24.278}, "sites": [["Nb", "4e", 0, 0, 0.157], ["Nb", "4f", "1/3", "2/3", 0.0551], ["Al", "2c", "1/3", "2/3", 0.25], ["C", "2a", 0, 0, 0], ["C", "4f", "1/3", "2/3", 0.6083]], "relaxed_in": "r²SCAN", "starting_structure": "a calculated one from the Materials Project"}, "values": {"replaces": "C", "site": ["C", "2a", 0, 0, 0], "heat_of_solution_from_its_element_eV": 0.22, "chemical_potential_of_the_replaced_atom_for_that_heat_from_its_element_eV": -1.01, "heat_of_solution_at_saturation_eV": 2.17, "change_of_volume_Å3_per_solute_atom": 10.9}, "ground_state": {"method": "r²SCAN", "program": "dft", "energy_above_hull_meV_per_atom": 12, "magnetic_order": "none"}, "notes_on_the_results": {"notes": ["Its heat of solution on C1 is 0.22 eV, counted from orthorhombic S₈ (space group Fddd). That is for the growth of the host that favours the solute most, with a chemical potential, counted from the element at 0 K, of −1.01 eV for C, in equilibrium with solid NbAl₃ from the Materials Project, solid Nb₃Al₂C from the Materials Project and solid Nb₆C₅ (structure by analogy). The heat would be 0.70 eV on Al, 0.80 eV on C2, 2.95 eV on Nb1 and 6.16 eV on Nb2, in the growth that favours each. At saturation the heat on C1 is 2.17 eV, with chemical potentials, counted from the elements at 0 K, of −1.95 eV for S and −1.01 eV for C, in equilibrium with solid NbAl₃ from the Materials Project, solid Nb₃Al₂C from the Materials Project, solid Nb₆C₅ (structure by analogy) and solid Nb₃S₄ from the Materials Project. That heat depends on how stable solid Nb₆C₅ really is, for which only a predicted structure was used. The higher the heat at saturation, the less dissolves.", "With the S on C1, relaxing moves the nearest atoms: 6 Nb by 0.18 Å outwards. The S stays on the site, and as nearest neighbours has 6 Nb at 2.44 Å. By the cell's stress and the host's bulk modulus, each atom of S would swell the crystal by 10.9 Å³, or 84% of a mean atom's volume. For the fixed cell's strain, 0.04 eV has been taken off its energy there. For a large misfit, larger cells changed the heats by up to 0.2 eV in our three tests, and may change them by more. This state has no moments, and no run started with one on the solute.", "On Al the S would change the volume by +0.3 Å³, and has 6 Nb at 2.54 to 3.19 Å and 6 Al at 3.24 to 3.28 Å. On C2 it would change the volume by +9.6 Å³, and has 6 Nb at 2.32 to 2.44 Å. On Nb1 it would change the volume by +5.4 Å³, ends 1.83 Å off the site, and has 3 Al at 2.29 Å and 1 Nb at 2.60 Å. On Nb2 it would change the volume by −0.1 Å³, ends 0.62 Å off the site, and has 3 C at 1.80 Å.", "No site between the atoms was calculated. Each cell was relaxed again after the S had been pushed 0.3 Å off its place, so that no symmetry could hold it. That lowered the cell's energy by 0.10 eV for the lone S on Al, and the results above are for that form. A lower form may still have been missed. Zero-point motion and the entropy of vibrations are left out."]}, "run_times": {"this_property": ["Choice of a supercell, 2 runs: 1 to 2 s each on 16 vCPUs (AMD EPYC).", "r²SCAN single point (16 atoms, 1,029 k-points): 64 s on 16 vCPUs (AMD EPYC).", "r²SCAN single point, 14 runs: from 63 s (16 atoms, 1,029 k-points) to 8.0 min (112 atoms, 147 k-points) on 16 vCPUs (AMD EPYC), summing to 40 min.", "r²SCAN relaxation in a fixed cell, 16 runs (112 atoms, 32 k-points): from 54 s (5 steps) to 5.5 min (6 steps) on 16 vCPUs, summing to 39 min.", "Together these used 21 vCPU-hours.", "Its runs, timed or not, include those on the perfect crystal, but not any shared ones behind its elements' energies and its competing phases."]}}